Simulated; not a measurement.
{"formula": "NbSe2Br2", "space_group": "P-1", "property": "electric field gradients and quadrupole couplings", "method": {"name": "r²SCAN+rVV10", "program": "dft", "known_error": "In our tests on 74 crystals, 83 quadrupole couplings of various elements lay typically 10% from the measured ones, and within 25% four times in five, though small ones can be far off."}, "notes": ["The gradients are for atoms at rest. Vzz is the tensor's principal value of largest size. A coupling is the size of eQVzz/h, for the isotope's tabulated quadrupole moment Q (Stone, IAEA, INDC(NDS)-0833, 2021). A site's number counts its element's sites in the structure's order.", "The remaining notes are on the crystal's structure and ground state.", "The gap in r²SCAN+rVV10 is typically 20 to 30% too narrow, by our tests."], "caution": "Some of these results are doubtful; see the notes after them.", "structure": {"cell": {"a": 6.684, "b": 6.734, "c": 7.418, "alpha": 67.68, "beta": 67.97, "gamma": 60.3}, "sites": [["Nb", "2i", 0.1241, 0.2495, 0.0005], ["Se", "2i", 0.079, 0.5919, 0.6727], ["Se", "2i", 0.2573, 0.4612, 0.1351], ["Br", "2i", 0.1708, 0.9787, 0.7713], ["Br", "2i", 0.4175, 0.8503, 0.2292]], "relaxed_in": "r²SCAN+rVV10", "starting_structure": "a measured one from the Crystallography Open Database"}, "values": {"sites": {"Nb": {"Vzz_1e21_V_per_m2": 7.26, "asymmetry": 0.37, "isotope": "93Nb", "quadrupole_coupling_size_MHz": 56.1, "highest_NQR_line_MHz": 9.26}, "Se1": {"Vzz_1e21_V_per_m2": 40.6, "asymmetry": 0.22}, "Se2": {"Vzz_1e21_V_per_m2": 42.4, "asymmetry": 0.21}, "Br1": {"Vzz_1e21_V_per_m2": -25.0, "asymmetry": 0.9, "Vzz_axis": "at 87° to its shortest bond (to Nb)", "isotope": "79Br", "quadrupole_coupling_size_MHz": 187, "highest_NQR_line_MHz": 105}, "Br2": {"Vzz_1e21_V_per_m2": -25.8, "asymmetry": 0.83, "Vzz_axis": "at 88° to its shortest bond (to Nb)", "isotope": "79Br", "quadrupole_coupling_size_MHz": 193, "highest_NQR_line_MHz": 107}}}, "ground_state": {"method": "r²SCAN+rVV10", "program": "dft", "energy_above_hull_meV_per_atom": 0, "magnetic_order": "none"}, "notes_on_the_results": {"notes": ["By Löwdin's projections, Br1's p orbital along the axis of Vzz holds 1.92 electrons, and the two across it 1.71 each on average; Br2's p orbital along the axis of Vzz holds 1.93 electrons, and the two across it 1.71 each on average. These counts move charge from anions to cations, so they compare only between sites with like neighbours, and to about 0.03 electron. In our tests such counts followed large changes of a gradient, but not always those of about 10%.", "Where the asymmetry is near 1, Vzz's sign and axis say little."]}, "run_times": {"this_property": ["r²SCAN+rVV10 single point with electric field gradients (10 atoms, 168 k-points): 10 s on 16 vCPUs (AMD EPYC).", "r²SCAN+rVV10 single point (10 atoms, 168 k-points): 19 s on 16 vCPUs (AMD EPYC).", "Together these used 7.7 vCPU-minutes."]}}